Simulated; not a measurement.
{"formula": "BaZn2O3", "space_group": "Immm", "property": "refractive index and optical absorption", "method": {"name": "r²SCAN by independent particles, moved to HSE06's gap, without excitons, local fields, phonons or spin–orbit coupling", "program": "dft", "known_error": "In our tests on 54 crystals with direct gaps over 1.2 eV, it missed the refractive index measured below the gap by 3% on average, while Abbe numbers were about a quarter too high, and absorption near the edge was often only half the measured."}, "notes": ["The onsets share the error of HSE06's gap. In our tests on 31 oxides and halides of Zn, Cd, Ga, In, Ge, Sn or Sb, HSE06's gap was nearly always narrower than the measured one, by 0.55 eV on average.", "The remaining notes are on the crystal's structure and ground state.", "The gap of an oxide of Zn, Cd, In or tetravalent Sn in r²SCAN is often half the real one."], "caution": "Some of these results are doubtful; see the notes after them.", "structure": {"cell": {"a": 3.531, "b": 4.31, "c": 10.469}, "sites": [["Ba", "2a", 0, 0, 0], ["Zn", "4i", 0, 0, 0.3111], ["O", "2c", 0.5, 0.5, 0], ["O", "4j", 0.5, 0, 0.2146]], "relaxed_in": "r²SCAN", "starting_structure": "a calculated one from the Alexandria database"}, "values": {"refractive_index_at_long_wavelengths": 2.0, "electronic_permittivity": 4.0, "refractive_index_at_589_nm": 2.05, "refractive_index_at_589_nm_by_polarisation": {"along a": 2.05, "along b": 2.04, "along c": 2.05}, "birefringence_at_long_wavelengths": 0.01, "birefringence_at_589_nm": 0.01, "abbe_number": 30, "onset_of_direct_absorption_at_1_per_μm_eV": 3.76, "onset_above_band_gap_eV": 0.6, "onset_of_direct_absorption_at_10_per_μm_eV": 4.85, "direct_absorption_at_589_nm_per_μm": 0, "efficiency_of_an_ideal_solar_cell_0.5_μm_thick_by_direct_absorption_percent": 0.3}, "ground_state": {"method": "r²SCAN", "program": "dft", "energy_above_hull_meV_per_atom": 23, "magnetic_order": "none"}, "notes_on_the_results": {"notes": ["Every transition is moved up by 1.07 eV, which makes the least direct gap 3.71 eV, as in HSE06. The band gap in HSE06 is 3.16 eV, and without phonons nothing is absorbed between the two.", "The transition across r²SCAN's least direct gap, at Γ, is allowed: its Kane energy 2|p|²/m is 1.8 eV, as a mean over polarisations (5.5 along a, 0.00 along b and 0.00 along c). Another strong transition lies only 0.05 eV higher, and isn't counted.", "Some polarisation reaches 1 per μm at 3.72 eV, and at 4.09 eV all of them do, a spread of 0.37 eV. By axis, it is first reached at 3.72 eV along a, 4.09 eV along b and 3.77 eV along c.", "Up to 11 eV, the mean ε₂, smoothed, has a peak of 4.9 at 7.9 eV.", "Sunlight (AM1.5G) offers 1.2 mA/cm² above the band gap of 3.16 eV, of which a film 500 nm thick on a mirror, with no reflection at its front, absorbs 0.1. With only the radiative loss of a perfect absorber with that gap, a film's efficiency would be 0.3%. That counts only direct absorption. With so indirect a gap a real film also absorbs with a phonon's help, as silicon does, and could be far more efficient."]}, "run_times": {"this_property": ["HSE06 single point (6 atoms, 128 k-points): 9 s on 16 vCPUs (AMD EPYC).", "r²SCAN single point with independent-particle optics, 2 runs (6 atoms, 200 k-points): 4 s (1 k-point for the optics, 16 empty bands) and 73 s (24 empty bands) on 4 vCPUs (AMD EPYC).", "Together these used 7.5 vCPU-minutes."]}}